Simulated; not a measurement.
{"formula": "SrRh4Sn6", "space_group": "I-42m", "property": "plasma frequency and Fermi velocity", "method": {"name": "r²SCAN", "program": "The DFT code and BoltzTraP2 26.3.1", "known_error": "In our tests on 28 metals, its plasma frequencies missed the measured ones by 13% in the median and were mostly too high, most of all in the magnets Fe and FeSn, at 1.7 and 2.6 times the measured."}, "notes": ["BoltzTraP2 interpolated the bands from 102 irreducible k-points. The sums over the Fermi surface are at 300 K, without spin–orbit coupling. The plasma frequency is Drude's, unscreened. All electrons are taken to have one mean free path λ, which isn't calculated. Correlations that make electrons heavier are left out."], "structure": {"cell": {"a": 7.005, "c": 9.675}, "sites": [["Sr", "2a", 0, 0, 0], ["Rh", "8i", 0.1766, 0.1766, 0.4181], ["Sn", "4c", 0, 0.5, 0], ["Sn", "8i", 0.1726, 0.1726, 0.6993]], "relaxed_in": "r²SCAN", "starting_structure": "a calculated one from the Open Quantum Materials Database"}, "values": {"plasma_frequency_eV": 2.87, "rms_fermi_velocity_1e5_m_per_s": 4.94, "resistivity_times_mean_free_path_1e-16_ohm_m2": 33.1, "lowest_plasma_frequency_eV": 1.92, "highest_plasma_frequency_eV": 3.24, "resistivity_times_mean_free_path_along_best_axis_1e-16_ohm_m2": 27.1, "resistivity_times_mean_free_path_along_worst_axis_1e-16_ohm_m2": 59.5}, "ground_state": {"method": "r²SCAN", "program": "dft", "energy_above_hull_meV_per_atom": 0, "magnetic_order": "none"}, "notes_on_the_results": {"notes": ["The plasma frequency is 3.24 eV in the ab plane and 1.92 along c, with a root mean square of 2.87. On their own k-mesh, these sums have 0.28 states per eV and atom at the Fermi level.", "The resistivity times λ is 27.1 × 10⁻¹⁶ Ω m² in the ab plane and 59.5 along c, with a harmonic mean of 33.1."]}, "run_times": {"this_property": ["r²SCAN single point with band energies (11 atoms, 192 k-points, bands at 40 k-points): 31 s on 4 vCPUs (AMD EPYC).", "r²SCAN single point with band energies, 2 runs (11 atoms, 192 k-points): 15 s (bands at 102 k-points) and 64 s (bands at 320 k-points) on 16 vCPUs.", "BoltzTraP2, band interpolation and Boltzmann transport, 2 runs (11 atoms, 4 bands): 4 s (40 irreducible k-points) and 5 s (102 irreducible k-points) on 4 vCPUs (AMD EPYC).", "Together these used 24 vCPU-minutes."]}}